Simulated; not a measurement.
{"formula": "ZnGeSe2", "space_group": "P3m1", "property": "one free layer's structure and bands, and the energy to peel it off the crystal", "method": {"name": "r²SCAN+rVV10", "program": "dft", "known_error": "In our tests its exfoliation energies lay within the wide scatter of measurements for three crystals and 35% under the one measurement for a fourth, and of gapless layers only graphene has been compared, whose work function it put 0.3 eV too low."}, "notes": ["Energies are for each Å² that the layer has in the crystal.", "The layer is polar, so its work functions are for its lower face and then its upper one, by the heights in its structure.", "The layer's values leave out spin–orbit coupling.", "The layer was relaxed with about 14 Å of vacuum between its images, keeping its symmetry, and wasn't tested for distortions or unstable vibrations. Its cell is converged to about 0.3% by its stress, with any steps made between relaxations in fixed cells.", "The space group and the ground state are the bulk crystal's, as are the sizes of the errors in the later notes, though their warnings about the method hold for the layer too.", "The remaining notes are on the crystal's structure and ground state.", "The gap in r²SCAN+rVV10 is typically 20 to 30% too narrow, by our tests."], "caution": "Some of these results are doubtful; see the notes after them.", "structure": {"free_layer": {"layer_group_in_its_standard_setting": "p3m1", "cell": {"a": 3.887, "b": 3.887, "gamma": 120.0}, "columns": ["element", "x", "y", "height_Å"], "atoms": [["Zn", 0.0, 0.0, 1.774], ["Ge", 0.6667, 0.3333, -2.367], ["Se", 0.0, 0.0, -1.032], ["Se", 0.3333, 0.6667, 2.367]], "relaxed_in": "r²SCAN+rVV10"}, "bulk_crystal": {"cell": {"a": 3.956, "c": 6.824}, "sites": [["Zn", "1a", 0, 0, 0], ["Ge", "1b", "1/3", "2/3", 0.4452], ["Se", "1a", 0, 0, 0.6378], ["Se", "1c", "2/3", "1/3", 0.1261]], "relaxed_in": "r²SCAN+rVV10", "starting_structure": "a calculated one from the Alexandria database"}}, "values": {"exfoliation_energy_meV_per_Å2": 59.2, "exfoliation_energy_meV_per_atom": 201, "exfoliation_energy_without_relaxing_the_layer_meV_per_Å2": 73.1, "layer_band_gap_eV": 0.0, "layer_work_function_eV": [3.7, 6.2], "layer_step_in_vacuum_level_eV": 2.5, "layer_magnetic_order": "none", "layer_thickness_between_outermost_nuclei_Å": 4.73, "layer_strain_when_freed_percent": -1.8, "layer_spacing_in_the_crystal_Å": 6.82, "shortest_contact_between_layers_Å": 3.16}, "ground_state": {"method": "r²SCAN+rVV10", "program": "dft", "energy_above_hull_meV_per_atom": 82, "magnetic_order": "none"}, "notes_on_the_results": {"notes": ["The layer's bands touch or nearly do, so in this method any gap is under 0.05 eV.", "The shortest contact between the crystal's layers is Ge–Se, which may be partly a chemical bond, unlike those in the van der Waals crystals of our tests.", "The longer bonds between the layers would make the crystal count as three-dimensional if all were about 0.1 Å shorter, so calling it layered says little about how firmly the layers hold."]}, "run_times": {"this_property": ["r²SCAN+rVV10 single point, 9 runs (4 atoms): from 6 s to 15 s (both of those: 144 k-points) on 4 vCPUs (AMD EPYC), summing to 86 s.", "r²SCAN+rVV10 relaxation in a fixed cell, 3 runs (4 atoms, 36 k-points, cell with vacuum): from 11 s to 13 s (both of those: 7 steps) on 4 vCPUs (AMD EPYC), summing to 36 s.", "r²SCAN+rVV10 single point with band energies, 2 runs (4 atoms, 196 k-points, cell with vacuum): 15 s (bands at 8 k-points) and 19 s (bands at 115 k-points) on 4 vCPUs (AMD EPYC).", "r²SCAN+rVV10 single point with band energies (4 atoms, 196 k-points, bands at 338 k-points, cell with vacuum): 13 s on 16 vCPUs (AMD EPYC).", "Together these used 14 vCPU-minutes."]}}